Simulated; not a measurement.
{"formula": "Rb4Cd3Cl10", "space_group": "I4/mmm", "property": "effective masses", "method": {"name": "r²SCAN+rVV10 without spin–orbit coupling or phonons, as the bare bands' conductivity masses, averaged over each edge's carriers at 300 K", "program": "The DFT code and BoltzTraP2 26.3.1", "known_error": "In our tests against HSE06 with spin–orbit coupling, r²SCAN's mean masses were 8% off for the electrons of 12 semiconductors and 13% off for the holes of nine, which were mostly too light."}, "notes": ["A carrier's mass is the harmonic mean over directions.", "The distance to the next band is the least at one k-point, among the states within 0.1 eV of the edge.", "Values are capped at 50 mₑ. A heavier mass is only rough, and the interpolation's noise can make it far too light.", "Coordinates of k are in the reciprocal axes of the conventional cell.", "The remaining notes are on the crystal's structure and ground state.", "The gap of a halide in r²SCAN+rVV10 is typically 25 to 35% too narrow, by our tests."], "values": {"electron_mass_mₑ": 0.46, "electron_masses_by_direction_mₑ": {"in the ab plane": 0.32, "along c": 2.9}, "electron_density_of_states_mass_mₑ": 0.53, "effective_density_of_conduction_states_at_300_K_per_cm3": 9.8e+18, "conduction_bottom_at": "Γ", "distance_to_the_next_conduction_band_eV": 0.73, "hole_mass_mₑ": 1.5, "hole_masses_by_direction_mₑ": {"in the ab plane": 1.0, "along c": "over 50"}, "hole_density_of_states_mass_mₑ": 2.7, "effective_density_of_valence_states_at_300_K_per_cm3": 1.1e+20, "valence_top_at": "zone-boundary point k = (0.5, 0.5, 0.5)", "distance_to_the_next_valence_band_eV": 0.0}, "structure": {"cell": {"a": 5.178, "c": 36.59}, "sites": [["Rb", "4e", 0, 0, 0.3006], ["Rb", "4e", 0, 0, 0.4316], ["Cd", "2a", 0, 0, 0], ["Cd", "4e", 0, 0, 0.1428], ["Cl", "4c", 0, 0.5, 0], ["Cl", "4e", 0, 0, 0.0707], ["Cl", "4e", 0, 0, 0.2127], ["Cl", "8g", 0, 0.5, 0.1384]], "relaxed_in": "r²SCAN+rVV10", "starting_structure": "a calculated one from the Alexandria database"}, "ground_state": {"method": "r²SCAN+rVV10", "program": "dft", "energy_above_hull_meV_per_atom": 17, "magnetic_order": "none"}, "notes_on_the_results": {"notes": ["Holes, whose edge lies at the zone-boundary point k = (0.5, 0.5, 0.5): 1.02 mₑ in the ab plane and 79 along c, with a harmonic mean of 1.52. Their density-of-states mass, with all bands and valleys, is 2.71 mₑ. At the edge's own wavevector, the next band lies 0.06 eV lower. Among the states within 0.1 eV of the edge, that vertical distance falls to zero."]}, "run_times": {"this_property": ["r²SCAN+rVV10 single point with band energies, 6 runs (17 atoms, 25 k-points): from 7 s (bands at 21 k-points) to 42 s (bands at 320 k-points) on 16 vCPUs (Intel Xeon), summing to 2.2 min.", "r²SCAN+rVV10 single point with band energies (17 atoms, 25 k-points, bands at 1 k-point): 8 s on 4 vCPUs (AMD EPYC).", "BoltzTraP2, band interpolation and Boltzmann transport (17 atoms, 8 bands, 412 irreducible k-points): 9 s on 4 vCPUs (AMD EPYC).", "Together these used 36 vCPU-minutes."]}}